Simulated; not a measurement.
{"material": "P6₃/mmc Cr₂AlC(0001) on Pm-3m SrTl(111)", "family": "joints between two conductors", "design": {"substrate": "SrTl", "film": "Cr2AlC", "fit": 1}, "method": "One abrupt interface between two stoichiometric slabs in vacuum, at 0 K, with the film strained to the substrate. Indices are on the axes of each space group's standard setting. Each crystal was relaxed beforehand in r²SCAN+rVV10 in VASP. The learned potential PET-MAD ranked its faces and endings, and with D3 chose the arrangement, and but for magnetic metals and some other magnets set the film's thinning and inner displacements and each slab's far face, which DFT holds as they are. r²SCAN+rVV10 in our DFT code (PAW, 480 eV, dipole correction) relaxed up to 6 Å on each side of the interface, and the same atoms of each slab alone, for up to three pairs of endings. The values are those of the pair with the highest work of separation less the cost of its two cuts, which is the potential's less what the bare slabs gain in DFT.", "check_against_measurements": {"summary": "The works were compared with published values for 30 pairs. The 6 pairs of solid elements, whose values rest on estimated surface energies, were 0.27 J/m² off (root mean square), but the 24 of a metal on a carbide, nitride or boride, mostly measured as liquid drops and then raised by 28% (the median by which the solid metals' calculated surface energies exceed their liquids' measured surface tensions), were 1.3 J/m² too high on average, and their differences hardly beat predicting none (1.15 against 1.26 J/m²). The work functions of 41 faces, nearly all of elements, were 0.31 eV off, and 0.11 eV too low on average. Works between other compounds, and the distance, are unchecked. About a fifth of the library was added after this comparison: most of its magnets, ordered alloys and semimetals, every crystal of over 24 atoms, and those with Pr, Nd or a noble gas.", "properties": {"work of separation": {"bar": "missed, with an error in a change of 1.18 J/m², against a bar of 0.45 and 1.44 for predicting no change", "least_change_taken_as_resolved": "1.45 J/m²"}, "contact potential": {"bar": "missed, with an error in a change of 0.41 eV, against a bar of 0.30 and 0.82 for predicting no change", "least_change_taken_as_resolved": "0.45 eV"}}}, "warnings": ["Cr₂AlC is taken to have no magnetic order, and so has no spin here, whether or not r²SCAN would give it a moment.", "Nothing tests how far the two crystals would react in time, or whether this interface could be grown. Other faces, endings or oxygen contents can give very different values."], "caution": "Some of these results are doubtful; see the notes after them.", "substrate": {"formula": "SrTl", "space_group": "Pm-3m", "lattice_lengths_A": [4.033, 4.033, 4.033], "face": "(111)", "cells_in_the_ending": 1, "outer_planes_before_relaxing": "Tl, Sr at 1.2 Å, Tl at 2.3 Å", "on_the_relaxed_bare_face": "each element's outermost atom lies at a depth of 0.0 Å for Tl and 0.8 Å for Sr", "bare_work_function_eV": 3.54}, "film": {"formula": "Cr2AlC", "space_group": "P6_3/mmc", "lattice_lengths_A": [2.824, 2.824, 12.603], "face": "(0001)", "cells_in_the_ending": 1, "outer_planes_before_relaxing": "Cr, C at 1.1 Å, Cr at 2.1 Å", "on_the_relaxed_bare_face": "each element's outermost atom lies at a depth of 0.0 Å for Cr, 1.0 Å for C and 4.1 Å for Al", "note": "The lattice lengths are the unstrained crystal's, and the bare levels the strained film's.", "bare_work_function_eV": 4.69}, "fit": "4 cells of Cr₂AlC(0001) on 1 of SrTl(111), with [2-1-10] along [10-1], in 28.2 Å² and 42 atoms; the film is strained by +1.0% and +1.0% in the plane and −0.9% along its normal", "values": {"work_of_separation_J_per_m2": 2.59, "shortest_distance_across_A": 2.8, "contact_potential_eV": 1.15}, "standard_errors": {}, "definitions": {"work_of_separation_J_per_m2": "The energy to part the interface into two relaxed slabs, with the film still strained.", "shortest_distance_across_A": "The shortest distance between an atom of the substrate and one of the film.", "contact_potential_eV": "The film's work function less the substrate's, on the bare faces that join."}, "search": ["the learned potential PET-MAD, with D3's dispersion, relaxed 64 placings of 4 pairs of endings, and has a work of separation of 2.50 J/m² for this one", "SrTl ends, before relaxing and in one cell of its face, in Tl, Sr at 1.2 Å, Tl at 2.3 Å", "Cr₂AlC ends, before relaxing and in one cell of its face, in Cr, C at 1.1 Å, Cr at 2.1 Å"], "other_endings": ["in the same DFT with Cr₂AlC ending in Al, Cr at 2.1 Å, which ranks 0.60 J/m² behind: contact potential +0.96 eV and work of separation 1.92 J/m², with a bare work function of 4.50 eV for Cr₂AlC and Al–Tl nearest across (its joined cell's furthest atom, of Tl, moved 0.25 Å)", "in the same DFT with SrTl ending in Sr, Tl at 1.2 Å, Sr at 2.3 Å, which ranks 0.63 J/m² behind: contact potential +2.20 eV and work of separation 1.96 J/m², with a bare work function of 2.50 eV for SrTl and Cr–Sr nearest across (its joined cell's furthest atom, of Tl, moved 0.68 Å; less sure, for a slab that may have changed form)"], "bonding": "shortest distance across 2.80 Å (Cr–Tl, the film's atom first); contacts within 1.17 times their covalent radii and 0.7 Å of both atoms' shortest: Cr–Tl 21.3 per nm² at 2.80–2.92 Å, Cr–Sr 3.5 per nm² at 3.16 Å", "structure": {"cell_A": [[5.704, 0.0, 0.0], [-2.852, 4.939, 0.0], [0.0, 0.0, 36.0]], "symbols": "Sr Tl Sr Tl Sr Tl Sr Tl Sr Tl Al Cr C Cr Al Cr C Cr Al Cr C Cr Al Cr C Cr Al Cr C Cr Al Cr C Cr Al Cr C Cr Al Cr C Cr", "substrate_atoms": 10, "positions_from_the_learned_potential_A": [[2.85, 1.65, 6.5], [0.0, 0.01, 7.6], [0.0, 3.3, 8.8], [2.85, 1.65, 9.94], [2.85, 4.94, 11.13], [0.0, 3.3, 12.24], [2.85, 1.65, 13.37], [0.02, 0.05, 16.47], [0.02, 3.33, 15.89], [2.88, 1.69, 16.64], [2.87, 1.7, 29.5], [1.45, 0.87, 27.33], [1.45, 2.52, 26.29], [2.88, 1.69, 25.21], [1.45, 0.88, 23.13], [2.88, 1.7, 21.02], [1.46, 2.52, 19.95], [1.44, 0.87, 18.91], [0.02, 1.7, 29.5], [4.3, 0.87, 27.33], [-1.4, 2.52, 26.29], [0.03, 1.69, 25.21], [4.3, 0.88, 23.13], [0.03, 1.69, 21.04], [-1.41, 2.52, 19.95], [4.32, 0.87, 18.91], [1.45, 4.17, 29.5], [0.03, 3.34, 27.33], [2.88, 0.05, 26.29], [1.45, 4.16, 25.21], [0.02, 3.34, 23.13], [1.46, 4.17, 21.04], [2.88, 0.06, 19.95], [0.03, 3.35, 19.0], [-1.4, 4.17, 29.5], [2.88, 3.34, 27.33], [0.03, 0.05, 26.29], [-1.4, 4.16, 25.21], [2.88, 3.34, 23.13], [-1.4, 4.17, 21.04], [0.03, 0.05, 19.99], [2.88, 3.36, 18.91]], "relaxed_positions_A": [[2.85, 1.65, 6.5], [0.0, 0.01, 7.6], [0.0, 3.3, 8.8], [2.85, 1.65, 9.94], [2.85, 4.94, 11.13], [0.01, 3.3, 12.25], [2.87, 1.65, 13.38], [0.02, 0.05, 16.53], [0.02, 3.33, 15.85], [2.87, 1.69, 16.69], [2.87, 1.7, 29.47], [1.45, 0.88, 27.31], [1.45, 2.52, 26.26], [2.88, 1.7, 25.19], [1.45, 0.88, 23.12], [2.88, 1.7, 21.03], [1.46, 2.52, 19.96], [1.43, 0.86, 18.95], [0.02, 1.7, 29.47], [4.3, 0.88, 27.31], [-1.4, 2.52, 26.26], [0.02, 1.7, 25.19], [4.3, 0.88, 23.12], [0.03, 1.7, 21.05], [-1.41, 2.52, 19.97], [4.32, 0.87, 18.95], [1.44, 4.17, 29.47], [0.02, 3.35, 27.31], [2.87, 0.05, 26.26], [1.45, 4.17, 25.19], [0.02, 3.35, 23.12], [1.45, 4.17, 21.05], [2.88, 0.06, 19.97], [0.02, 3.35, 19.0], [-1.41, 4.17, 29.47], [2.87, 3.35, 27.31], [0.02, 0.05, 26.26], [-1.4, 4.17, 25.19], [2.88, 3.34, 23.12], [-1.4, 4.17, 21.05], [0.02, 0.05, 20.0], [2.88, 3.36, 18.95]], "largest_force_eV_per_A": 0.037}, "notes_on_the_results": {"warnings": ["The joined cell has rearranged, moving an atom of Tl in SrTl by 1.9 Å, and another search could end elsewhere.", "The crystals have begun to react or mix, and the values include that. These atoms have lost at least half of their shortest bonds to their own crystal, and are bonded to the other: 1 Tl of SrTl (from Sr to Cr)."]}, "run_times": ["structure search with the learned potential PET-MAD and D3 (42 atoms): 83 s on 16 vCPUs (AMD EPYC).", "r²SCAN+rVV10 relaxation of a slab in our DFT code, 7 runs (10 to 42 atoms): 14 to 207 s each on 16 vCPUs (AMD EPYC, Intel Xeon).", "r²SCAN+rVV10 single point of a slab in our DFT code, 7 runs (10 to 42 atoms): 15 to 154 s each on 16 vCPUs (AMD EPYC, Intel Xeon)."]}